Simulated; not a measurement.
{"material": "I4/mcm CoSn₂(110) on Fm-3m PtSn₂(111)", "family": "joints between two conductors", "design": {"substrate": "PtSn2", "film": "CoSn2", "fit": 1}, "method": "One abrupt interface between two stoichiometric slabs in vacuum, at 0 K, with the film strained to the substrate. Indices are on the axes of each space group's standard setting. Each crystal was relaxed beforehand in r²SCAN+rVV10 in VASP. The learned potential PET-MAD ranked its faces and endings, and with D3 chose the arrangement, and but for magnetic metals and some other magnets set the film's thinning and inner displacements and each slab's far face, which DFT holds as they are. r²SCAN+rVV10 in our DFT code (PAW, 480 eV, dipole correction) relaxed up to 6 Å on each side of the interface, and the same atoms of each slab alone, for up to three pairs of endings. The values are those of the pair with the highest work of separation less the cost of its two cuts, which is the potential's less what the bare slabs gain in DFT.", "check_against_measurements": {"summary": "The works were compared with published values for 30 pairs. The 6 pairs of solid elements, whose values rest on estimated surface energies, were 0.27 J/m² off (root mean square), but the 24 of a metal on a carbide, nitride or boride, mostly measured as liquid drops and then raised by 28% (the median by which the solid metals' calculated surface energies exceed their liquids' measured surface tensions), were 1.3 J/m² too high on average, and their differences hardly beat predicting none (1.15 against 1.26 J/m²). The work functions of 41 faces, nearly all of elements, were 0.31 eV off, and 0.11 eV too low on average. Works between other compounds, and the distance, are unchecked. About a fifth of the library was added after this comparison: most of its magnets, ordered alloys and semimetals, every crystal of over 24 atoms, and those with Pr, Nd or a noble gas.", "properties": {"work of separation": {"bar": "missed, with an error in a change of 1.18 J/m², against a bar of 0.45 and 1.44 for predicting no change", "least_change_taken_as_resolved": "1.45 J/m²"}, "contact potential": {"bar": "missed, with an error in a change of 0.41 eV, against a bar of 0.30 and 0.82 for predicting no change", "least_change_taken_as_resolved": "0.45 eV"}}}, "warnings": ["Nothing tests how far the two crystals would react in time, or whether this interface could be grown. Other faces, endings or oxygen contents can give very different values."], "caution": "Some of these results are doubtful; see the notes after them.", "substrate": {"formula": "PtSn2", "space_group": "Fm-3m", "lattice_lengths_A": [6.455, 6.455, 6.455], "face": "(111)", "cells_in_the_ending": 1, "outer_planes_before_relaxing": "Sn, Pt at 0.9 Å, Sn at 1.9 Å", "on_the_relaxed_bare_face": "each element's outermost atom lies at a depth of 0.0 Å for Sn and 1.1 Å for Pt", "bare_work_function_eV": 4.32}, "film": {"formula": "CoSn2", "space_group": "I4/mcm", "lattice_lengths_A": [6.29, 6.29, 5.416], "face": "(110)", "cells_in_the_ending": 1, "outer_planes_before_relaxing": "Sn, Co₂ at 0.7 Å, Sn at 1.5 Å, Sn₂ at 3.0 Å", "on_the_relaxed_bare_face": "each element's outermost atom lies at a depth of 0.0 Å for Sn and 1.0 Å for Co", "note": "The lattice lengths are the unstrained crystal's, and the bare levels the strained film's.", "bare_work_function_eV": 4.51}, "fit": "3 cells of CoSn₂(110) on 4 of PtSn₂(111), with [1-13] along [10-1], in 72.2 Å² and 102 atoms; the film is strained by +2.6% and −2.7% in the plane and +0.4% along its normal", "values": {"work_of_separation_J_per_m2": 1.56, "shortest_distance_across_A": 2.42, "contact_potential_eV": 0.19}, "standard_errors": {}, "definitions": {"work_of_separation_J_per_m2": "The energy to part the interface into two relaxed slabs, with the film still strained.", "shortest_distance_across_A": "The shortest distance between an atom of the substrate and one of the film.", "contact_potential_eV": "The film's work function less the substrate's, on the bare faces that join."}, "search": ["the learned potential PET-MAD, with D3's dispersion, relaxed 30 placings of 3 pairs of endings, and has a work of separation of 1.70 J/m² for this one", "PtSn₂ ends, before relaxing and in one cell of its face, in Sn, Pt at 0.9 Å, Sn at 1.9 Å", "CoSn₂ ends, before relaxing and in one cell of its face, in Sn, Co₂ at 0.7 Å, Sn at 1.5 Å, Sn₂ at 3.0 Å"], "other_endings": ["in the same DFT with CoSn₂ ending in Sn, Sn at 1.5 Å, Co₂ at 2.2 Å, Sn at 3.0 Å (the cut goes through a plane of Sn₂, and leaves it partly filled, with Sn), which ranks 0.40 J/m² behind: contact potential +0.18 eV and work of separation 1.06 J/m², with a bare work function of 4.50 eV for CoSn₂ and Sn–Pt nearest across (its joined cell's furthest atom, of Sn, moved 1.71 Å; less sure, for a rearranged joined cell and a rearranged bare slab)", "in the same DFT with CoSn₂ ending in Sn₂, Sn at 1.5 Å, Co₂ at 2.2 Å, Sn at 3.0 Å, which ranks 0.72 J/m² behind: contact potential +0.17 eV and work of separation 0.82 J/m², with a bare work function of 4.49 eV for CoSn₂ and Sn–Sn nearest across (its joined cell's furthest atom, of Sn, moved 0.23 Å)"], "bonding": "shortest distance across 2.42 Å (Co–Sn, the film's atom first); contacts within 1.17 times their covalent radii and 0.7 Å of both atoms' shortest: Co–Sn 9.7 per nm² at 2.42–2.69 Å, Sn–Pt 4.2 per nm² at 2.74–2.80 Å, Sn–Sn 8.3 per nm² at 2.82–3.24 Å", "structure": {"cell_A": [[9.129, 0.0, 0.0], [-4.564, 7.906, 0.0], [0.0, 0.0, 40.32]], "symbols": "Sn Pt Sn Sn Pt Sn Sn Pt Sn Sn Pt Sn Sn Pt Sn Sn Pt Sn Sn Pt Sn Sn Pt Sn Sn Pt Sn Sn Pt Sn Sn Pt Sn Sn Pt Sn Sn Pt Sn Sn Pt Sn Sn Pt Sn Sn Pt Sn Sn Sn Sn Co Co Sn Sn Sn Sn Co Co Sn Sn Sn Sn Co Co Sn Sn Sn Sn Co Co Sn Sn Sn Sn Co Co Sn Sn Sn Sn Co Co Sn Sn Sn Sn Co Co Sn Sn Sn Sn Co Co Sn Sn Sn Sn Co Co Sn", "substrate_atoms": 48, "positions_from_the_learned_potential_A": [[-0.0, 2.62, 6.73], [4.56, 7.9, 7.83], [2.28, 1.31, 8.61], [4.56, 7.9, 10.54], [2.28, 1.32, 11.46], [0.0, 2.64, 12.39], [2.28, 1.32, 14.25], [-0.01, 2.64, 15.17], [0.1, 0.06, 16.13], [-0.01, 2.59, 18.41], [-4.36, 7.77, 18.83], [2.3, 0.11, 20.56], [-2.28, 6.58, 6.73], [6.85, 3.94, 7.83], [0.0, 5.26, 8.61], [6.85, 3.95, 10.54], [0.0, 5.27, 11.46], [-2.28, 6.59, 12.39], [0.0, 5.27, 14.25], [-2.27, 6.54, 15.16], [6.86, 3.85, 16.16], [-2.08, 6.43, 17.94], [6.72, 3.88, 18.88], [0.83, 5.85, 20.35], [4.56, 2.62, 6.73], [0.0, 7.9, 7.83], [6.85, 1.31, 8.61], [-0.0, 7.9, 10.54], [6.85, 1.32, 11.46], [4.56, 2.64, 12.39], [6.85, 1.32, 14.25], [4.53, 2.66, 15.16], [4.57, 0.0, 16.07], [4.34, 2.59, 17.91], [4.58, 0.02, 18.85], [5.89, 1.81, 20.43], [2.28, 6.58, 6.73], [2.28, 3.94, 7.83], [4.57, 5.26, 8.61], [2.28, 3.95, 10.54], [4.56, 5.27, 11.46], [2.28, 6.59, 12.39], [4.56, 5.27, 14.25], [2.31, 6.61, 15.15], [2.17, 4.0, 16.15], [2.36, 6.81, 17.9], [2.25, 4.12, 18.85], [4.55, 5.2, 19.77], [6.62, 3.08, 33.59], [-0.97, 5.77, 33.58], [5.11, 0.47, 32.2], [5.11, 3.1, 31.27], [7.39, 1.79, 31.28], [-1.74, 4.42, 30.63], [-0.21, 7.08, 29.12], [5.85, 1.77, 29.12], [-1.74, 4.42, 27.66], [7.39, 1.79, 26.91], [5.1, 3.1, 26.91], [5.12, 0.46, 26.1], [6.59, 3.15, 24.71], [-1.01, 5.66, 24.83], [5.01, 0.41, 23.1], [5.0, 3.17, 22.54], [7.27, 1.86, 22.61], [-1.77, 4.47, 21.51], [2.05, 0.45, 33.59], [3.6, 3.13, 33.58], [5.11, 5.74, 32.2], [0.54, 0.47, 31.27], [-1.74, 7.06, 31.28], [2.82, 1.79, 30.63], [4.36, 4.45, 29.12], [-3.27, 7.04, 29.12], [2.82, 1.79, 27.66], [-1.74, 7.06, 26.91], [0.54, 0.47, 26.91], [5.08, 5.75, 26.1], [2.13, 0.48, 24.73], [3.59, 3.07, 24.71], [5.08, 5.82, 23.06], [0.71, 0.63, 22.67], [-1.76, 6.88, 22.72], [2.81, 2.79, 21.24], [2.05, 5.72, 33.59], [8.16, 0.49, 33.58], [0.54, 3.11, 32.2], [0.54, 5.74, 31.27], [2.82, 4.42, 31.28], [2.82, 7.06, 30.63], [-0.21, 1.81, 29.12], [1.29, 4.4, 29.12], [2.82, 7.06, 27.66], [2.82, 4.42, 26.91], [0.54, 5.74, 26.91], [0.55, 3.11, 26.1], [2.13, 5.75, 24.56], [8.12, 0.48, 24.67], [0.42, 3.1, 23.07], [0.4, 5.62, 22.73], [2.96, 5.23, 21.82], [3.41, 7.75, 21.2]], "relaxed_positions_A": [[-0.0, 2.62, 6.73], [4.56, 7.9, 7.83], [2.28, 1.31, 8.61], [4.56, 7.9, 10.54], [2.28, 1.32, 11.46], [0.0, 2.64, 12.39], [2.28, 1.32, 14.25], [-0.01, 2.62, 15.16], [0.08, 0.05, 16.15], [-0.04, 2.57, 18.46], [-4.42, 7.73, 18.83], [2.28, 0.14, 20.55], [-2.28, 6.58, 6.73], [6.85, 3.94, 7.83], [0.0, 5.26, 8.61], [6.85, 3.95, 10.54], [0.0, 5.27, 11.46], [-2.28, 6.59, 12.39], [0.0, 5.27, 14.25], [-2.28, 6.55, 15.15], [6.87, 3.85, 16.19], [-2.11, 6.42, 17.97], [6.69, 3.87, 18.9], [0.86, 5.81, 20.36], [4.56, 2.62, 6.73], [0.0, 7.9, 7.83], [6.85, 1.31, 8.61], [-0.0, 7.9, 10.54], [6.85, 1.32, 11.46], [4.56, 2.64, 12.39], [6.85, 1.32, 14.25], [4.54, 2.66, 15.14], [4.55, 0.0, 16.1], [4.35, 2.58, 17.91], [4.58, -0.01, 18.85], [5.86, 1.8, 20.45], [2.28, 6.58, 6.73], [2.28, 3.94, 7.83], [4.57, 5.26, 8.61], [2.28, 3.95, 10.54], [4.56, 5.27, 11.46], [2.28, 6.59, 12.39], [4.56, 5.27, 14.25], [2.3, 6.6, 15.14], [2.17, 3.97, 16.13], [2.35, 6.75, 17.9], [2.21, 4.07, 18.8], [4.49, 5.17, 19.83], [6.6, 3.13, 33.61], [-0.98, 5.82, 33.6], [5.09, 0.52, 32.21], [5.09, 3.16, 31.29], [7.37, 1.84, 31.29], [-1.76, 4.47, 30.65], [-0.22, 7.13, 29.14], [5.84, 1.82, 29.14], [-1.76, 4.47, 27.68], [7.37, 1.84, 26.93], [5.09, 3.15, 26.92], [5.1, 0.52, 26.12], [6.57, 3.17, 24.72], [-1.04, 5.7, 24.84], [4.98, 0.48, 23.11], [5.0, 3.23, 22.54], [7.28, 1.91, 22.6], [-1.81, 4.49, 21.53], [2.04, 0.5, 33.61], [3.59, 3.18, 33.6], [5.09, 5.79, 32.21], [0.53, 0.52, 31.29], [-1.75, 7.11, 31.29], [2.81, 1.84, 30.65], [4.34, 4.5, 29.14], [-3.29, 7.09, 29.14], [2.81, 1.84, 27.68], [-1.76, 7.11, 26.93], [0.53, 0.52, 26.92], [5.06, 5.8, 26.14], [2.12, 0.52, 24.74], [3.58, 3.15, 24.71], [5.1, 5.88, 23.12], [0.74, 0.69, 22.66], [-1.75, 6.91, 22.7], [2.78, 2.83, 21.25], [2.04, 5.77, 33.61], [8.15, 0.55, 33.6], [0.53, 3.16, 32.21], [0.53, 5.79, 31.29], [2.81, 4.47, 31.29], [2.81, 7.11, 30.65], [-0.22, 1.86, 29.14], [1.28, 4.45, 29.14], [2.81, 7.11, 27.68], [2.81, 4.47, 26.93], [0.53, 5.79, 26.92], [0.55, 3.16, 26.13], [2.09, 5.82, 24.59], [8.13, 0.54, 24.68], [0.43, 3.15, 23.09], [0.35, 5.66, 22.73], [2.94, 5.24, 21.97], [3.43, 7.75, 21.26]], "largest_force_eV_per_A": 0.03}, "notes_on_the_results": {"warnings": ["The joined cell has rearranged, moving an atom of Sn in PtSn₂ by 1.4 Å, and another search could end elsewhere."]}, "run_times": ["structure search with the learned potential PET-MAD and D3 (102 atoms): 173 s on 16 vCPUs (AMD EPYC).", "r²SCAN+rVV10 relaxation of a slab in our DFT code, 7 runs (48 to 102 atoms): 40 to 252 s each on 16 vCPUs (AMD EPYC, Intel Xeon).", "r²SCAN+rVV10 single point of a slab in our DFT code, 7 runs (48 to 102 atoms): 46 to 777 s each on 16 vCPUs (Intel Xeon)."]}